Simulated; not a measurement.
{"formula": "Fe2CoGa", "space_group": "F-43m", "property": "relaxed structure and ground state", "method": {"name": "r²SCAN+D3", "program": "dft", "in_general": "The crystal is relaxed with density functional theory in a plane-wave PAW code, using r²SCAN+D3, with spin. That is r²SCAN, a meta-GGA functional, with the D3(BJ) correction for dispersion forces. DFT starts from a learned potential's guess (PET-MAD or PET-OMat) where that lies near the starting structure, and from the starting structure too where the guess goes far. A few collinear magnetic orders are tried wherever a moment survives, and the relaxation keeps the starting symmetry unless such an order lowers it. All this is at 0 K, for perfectly ordered crystals, without zero-point energy, spin–orbit coupling or a Hubbard U. D3 adds an attraction between pairs of atoms, whose strength goes by their elements and their numbers of neighbours. It is used with Becke–Johnson damping and without its three-body term. D4 has one, but its pair terms differ too, since they depend on charges and have other fitted numbers. In the binding between layers, chains or molecules, that difference outweighed the triples in about half of 38 crystals that we compared. For some elements the pairs' strength can change abruptly with the number of neighbours, which put steps of up to 75 meV per atom in the energies of their measured crystals as we scaled the cells. Such steps turned up with Cr, Mn, Fe, Co, Ni, Ge, Mo, Tc, Ru, Pd, In, Sn, W, Re, Tl and Pb, though seldom with some of them.", "caveats": ["In our tests, without D3, r²SCAN made most magnetic metals' net moments too large, a few by over half. A weak moment can be several times too large, and even a large one may not be real.", "r²SCAN puts the magnetic metals Cr, Fe and Co too low in energy beside many of their compounds, so one that has been made can seem unstable, most of all where that element is among its competing phases. In our tests, the formation energies of CoSb, Co₂P, Zr₂Co, HfCo₂, FeGe, FeSi and Cr₃Si lay about 0.1 to 0.2 eV per atom above measured ones, but those of Pt's alloys with Cr or Fe (CrPt₃, FePt, FePt₃ and Fe₃Pt) lay about as far below."]}, "notes": ["r²SCAN puts the magnetic metals Cr, Fe and Co too low in energy beside many of their compounds, so one that has been made can seem unstable, most of all where that element is among its competing phases. In our tests, the formation energies of CoSb, Co₂P, Zr₂Co, HfCo₂, FeGe, FeSi and Cr₃Si lay about 0.1 to 0.2 eV per atom above measured ones, but those of Pt's alloys with Cr or Fe (CrPt₃, FePt, FePt₃ and Fe₃Pt) lay about as far below.", "In our tests, without D3, r²SCAN made most magnetic metals' net moments too large, a few by over half. A weak moment can be several times too large, and even a large one may not be real.", "The dispersion term of r²SCAN+D3 can change abruptly with an atom's number of neighbours. As we scaled measured crystals' cells, this put steps of up to 43 meV per atom in the energies of some with Fe, and of up to 15 meV per atom in the energies of some with Co. We didn't check this crystal or its elements' references for such a step. One could make its cell and energy wrong."], "values": {"volume_Å3_per_atom": 11.57, "density_g_per_cm3": 8.62, "formation_energy_eV_per_atom": -0.138, "band_gap_eV": 0.0, "magnetic_order": "ferromagnetic", "net_spin_moment_μB_per_formula_unit": 6.34, "largest_atomic_spin_moment_μB": 2.77}, "structure": {"cell": {"a": 5.7}, "sites": [["Fe", "4a", 0, 0, 0], ["Fe", "4c", 0.25, 0.25, 0.25], ["Co", "4b", 0.5, 0.5, 0.5], ["Ga", "4d", 0.75, 0.75, 0.75]], "relaxed_in": "r²SCAN+D3", "starting_structure": "a calculated one from the Materials Project", "before_relaxation": {"space_group": "F-43m", "cell": {"a": 5.711}, "sites": [["Fe", "4a", 0, 0, 0], ["Fe", "4c", 0.25, 0.25, 0.25], ["Co", "4b", 0.5, 0.5, 0.5], ["Ga", "4d", 0.75, 0.75, 0.75]]}}, "notes_on_the_results": {"notes": ["Relaxed Fe₂CoGa: space group F-43m, 4 atoms in the primitive cell, 11.57 Å³ per atom, 8.62 g/cm³", "Neighbours: Fe1 has 4 Fe at 2.47 Å, 4 Ga at 2.47 Å and 6 Co at 2.85 Å. Fe2 has 4 Co at 2.47 Å, 4 Fe at 2.47 Å and 6 Ga at 2.85 Å. Co has 10 Fe (4 at 2.47 and 6 at 2.85 Å) and 4 Ga at 2.47 Å. Ga has 10 Fe (4 at 2.47 and 6 at 2.85 Å) and 4 Co at 2.47 Å.", "Formation energy: −0.138 eV per atom, from ferromagnetic bcc Fe (space group Im-3m), ferromagnetic fcc Co (space group Fm-3m; r²SCAN+D3 puts this form 24 meV per atom lower than hcp Co) and α-Ga (space group Cmce).", "Magnetism: ferromagnetic, with a net moment of 6.34 μB per formula unit (μ₀M = 1.596 T). The moments within atomic spheres, whose radii are about 0.4 of each atom's shortest bond and so grow with it, are Fe1 2.47, Fe2 2.77, Co 1.52, Ga −0.08 μB.", "This is the lowest state found from 12 collinear starts. On the structure relaxed from parallel spins, rougher runs with fewer k-points give the states these energies in meV per Fe or Co atom, by the share of pairs that are opposed: parallel, 0; 1/4 of Fe1–Fe2 at 2.47 Å and 1/3 of Co–Fe1 at 2.85 Å, +98; 1/4 of Fe1–Fe2 at 2.47 Å and half of Co–Fe1 at 2.85 Å, +108. With each relaxed and with the full k-points, the best other state of short period lies 105 meV per Fe or Co atom higher. An order that turns over less often, as with two layers up and two down, or unevenly, as with one spin in four, lies closer to parallel spins, at +76 meV per Fe or Co atom with the full k-points, but isn't counted as the best other state. The list leaves out further states, from +172 up.", "Band gap (r²SCAN+D3): none, so it is a metal. The density of states at the Fermi level, averaged over about 0.1 eV, is 0.69 per eV per atom. Its spin polarisation is 50%, in favour of the minority spin."]}, "run_times": {"this_calculation": ["The learned potential PET-OMat, first guess at the structure, which DFT may not use (4 atoms): 11 s on 4 vCPUs (AMD EPYC).", "r²SCAN+D3 single point, 8 runs: from 6 s (4 atoms, 6×6×6 k-mesh, spin-polarised) to 27 s (8 atoms, 864 k-points, spin-polarised) on 4 vCPUs (Intel Xeon), summing to 2.0 min.", "r²SCAN+D3 single point, 2 runs (16 atoms, spin-polarised): 11 s (216 k-points, light settings) and 28 s (490 k-points) on 16 vCPUs (AMD EPYC).", "r²SCAN+D3 relaxation (4 atoms, 9×9×9 k-mesh, spin-polarised, 5 steps): 9 s on 4 vCPUs (Intel Xeon).", "r²SCAN+D3 relaxation, 5 runs (spin-polarised): from 8 s (8 atoms, 392 k-points, 2 steps) to 29 s (16 atoms, 210 k-points, 6 steps) on 16 vCPUs, summing to 88 s.", "r²SCAN+D3 single point, 6 runs (spin-polarised, light settings): from 50 s (4 atoms, 9×9×9 k-mesh) to 4.5 min (8 atoms, 432 k-points) on 4 vCPUs (Intel Xeon), summing to 14 min.", "r²SCAN+D3 single point with band energies (4 atoms, 17×17×17 k-mesh, bands at 145 k-points, spin-polarised): 29 s on 4 vCPUs (Intel Xeon).", "s-dftd3, D3 dispersion energies at several volumes (4 atoms): 2 s on 4 vCPUs (Intel Xeon).", "Together these used 1.7 vCPU-hours."]}}